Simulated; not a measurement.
{"material": "amorphous Zr₆₄Ta₃₆ oxide", "nominal_atomic_percent": {"O": 68.55, "Ta": 11.32, "Zr": 20.13}, "how_its_cells_were_made": "The learned potential PET-MAD-S 1.6 cooled 6 melts of about 101 atoms (starting temperature 4200 to 4500 K) at 93 to 98 K/ps, with its pressure corrected to DFT's, to 45% of their starting temperature, and then to 300 K in a few ps. VASP, in r²SCAN+rVV10 without spin, then relaxed each glass's atoms and volume at 0 K. Springs kept the hot anions from pairing. So fast a quench leaves more disorder than a real glass has, and the composition may really crystallise or unmix.", "cell": "Number 2 of 6. One cell's values scatter about the glass's.", "atoms_in_the_cell": {"O": 70, "Ta": 12, "Zr": 20}, "structure": {"method": "A learned potential's quench, last relaxed in r²SCAN+rVV10 by our DFT code.", "cubic_cell_side_angstrom": 10.86, "positions_angstrom": {"O": [[10.07, 1.62, 1.08], [8.66, 10.5, 3.46], [6.56, 6.58, 9.6], [5.5, 3.78, 8.88], [1.35, 2.05, 2.46], [10.82, 1.8, 9.26], [5.94, 0.57, 7.03], [1.2, 10.2, 4.54], [8.6, 0.3, 6.17], [3.16, 3.59, 10.49], [8.29, 2.77, 4.8], [9.79, 8.31, 4.1], [3.84, 9.79, 7.36], [5.19, 7.51, 7.28], [5.48, 7.82, 4.47], [6.7, 2.98, 0.03], [6.51, 5.64, 2.66], [10.6, 1.29, 4.37], [9.66, 6.98, 7.4], [10.06, 7.51, 1.54], [0.02, 9.94, 1.87], [3.87, 5.6, 4.17], [1.21, 7.3, 8.63], [6.17, 10.77, 4.64], [9.78, 10.32, 9.1], [5.18, 9.79, 2.56], [7.6, 7.92, 2.41], [4.91, 0.22, 9.72], [2.03, 7.19, 3.07], [4.31, 0.83, 1.25], [1.42, 9.95, 8.07], [4.66, 2.93, 2.42], [2.12, 0.94, 6.27], [0.56, 9.04, 10.41], [7.5, 5.21, 7.74], [3.34, 0.96, 3.71], [2.42, 7.83, 6.45], [8.64, 3.64, 9.4], [0.05, 4.63, 10.18], [0.78, 6.12, 5.22], [6.45, 4.98, 5.22], [5.5, 5.06, 0.42], [2.95, 3.28, 4.67], [8.87, 5.74, 5.03], [9.8, 3.87, 6.97], [3.4, 8.95, 9.83], [10.81, 8.93, 6.44], [6.88, 9.26, 8.0], [1.49, 6.47, 0.49], [0.64, 3.45, 4.5], [10.83, 4.73, 2.46], [8.45, 3.32, 2.03], [4.48, 7.27, 1.34], [7.55, 0.95, 9.66], [1.56, 3.84, 8.1], [5.59, 2.39, 4.66], [8.89, 8.0, 9.4], [3.51, 5.8, 9.23], [6.78, 1.43, 2.22], [7.58, 7.96, 5.89], [8.14, 5.53, 0.4], [3.77, 2.02, 8.3], [2.86, 9.31, 1.76], [2.64, 4.43, 1.95], [3.7, 9.47, 4.94], [4.09, 4.44, 6.8], [8.54, 10.31, 0.74], [6.36, 8.9, 0.08], [7.1, 2.74, 7.04], [2.07, 0.76, 10.61]], "Ta": [[9.11, 9.2, 2.21], [5.13, 0.82, 3.11], [10.53, 3.51, 8.75], [2.11, 9.65, 6.13], [1.75, 1.67, 4.56], [10.74, 8.53, 8.56], [8.15, 4.15, 6.13], [3.36, 3.93, 8.54], [7.1, 1.3, 5.64], [7.03, 4.66, 9.67], [10.19, 7.1, 5.57], [4.65, 4.15, 5.07]], "Zr": [[10.16, 5.63, 0.84], [6.48, 6.94, 0.85], [3.03, 0.17, 8.84], [5.53, 9.21, 6.19], [7.52, 7.29, 7.85], [3.8, 8.2, 3.32], [2.94, 2.35, 1.29], [4.53, 9.75, 0.52], [3.35, 7.66, 8.24], [0.1, 0.2, 10.67], [7.14, 6.83, 4.18], [5.9, 1.73, 8.7], [8.09, 1.61, 0.72], [1.83, 5.01, 3.77], [3.33, 5.61, 0.49], [7.82, 9.78, 9.64], [1.22, 8.27, 1.39], [10.22, 2.77, 2.95], [6.39, 3.78, 1.9], [9.98, 10.34, 4.97]]}}, "density": {"method": "The volume that VASP's r²SCAN+rVV10 gave after the learned potential's quench.", "known_error": "It was 4% from the measured density (root mean square) in 45 oxide glasses and dense films.", "g_per_cm3": 6.63}, "thermal_conductivity": {"method": "Calculated by the harmonic theory of Allen and Feldman, in r²SCAN+rVV10 without spin, by our plane-wave PAW DFT code. That relaxed the cell's atoms again at its volume, to 0.003 eV/Å, and found its force constants by perturbation theory, at 500 eV and Γ. They were interpolated to 4×4×4 wavevectors, with the long-ranged forces of the Born charges. A mode's diffusivity sums its couplings to the others by the heat flux, and we gave that sum's delta function a Gaussian's standard deviation of 1.1 meV, which is four spacings of the lower half of the modes. The modes have Bose–Einstein statistics, and the structure is frozen at every temperature. Anharmonicity, the long free paths of sound waves, any electrons' heat and a film's interfaces are left out.", "known_error": "It usually reads low, and it failed its check on films. For about 55 bulk oxide glasses at room temperature, it gave a median 0.8 of the measured value, and 0.65 to 1.1 for eight in ten. About a quarter of those were measured as diffusivities, which we multiplied by our own heat capacities. For 19 oxide and nitride films the median was 0.8 too, but that range was 0.5 to 1.6, and it predicted the changes between one laboratory's films no better than assuming none. In–Zn and In–Ga–Zn oxides read 0.45 to 0.75, and no oxide of Hf or Zr could be checked. Other temperatures are nearly unchecked, and the cold values can be much lower still, as Si₃N₄'s was at 100 K.", "at_300_k_w_per_m_k": 0.897, "along_x_y_and_z_at_300_k_w_per_m_k": [0.914, 0.895, 0.882], "by_temperature_w_per_m_k": {"100 K": 0.424, "150 K": 0.603, "200 K": 0.735, "250 K": 0.83, "300 K": 0.897, "400 K": 0.982, "500 K": 1.03, "600 K": 1.06}}, "dielectric_response": {"method": "Perturbation theory in r²SCAN+rVV10 by our DFT code, on a shifted 2×2×2 mesh, with the ions' part from the harmonic modes at Γ. One soft mode can dominate that part in a cell.", "known_error": "These weren't themselves checked against measurements. In 356 oxide cells both constants were a median 2% above those of a method in VASP, whose static constant erred by about 25% against measured oxides. That one was 1.6 to 1.8 times too high for five of nine films with much La or Zr, and only 0.4 to 0.6 of the four highest measured constants, those of Nb₂O₅, SrTa₂O₆, LaLuO₃ and a bismuth borate.", "electronic_dielectric_constant": 4.7, "static_dielectric_constant": 24.5, "mean_born_charges_e": {"O": -2.56, "Ta": 6.14, "Zr": 5.29}}, "run_times": ["r²SCAN+rVV10 relaxation, perturbation theory with a field and Allen–Feldman sums in our DFT code (102 atoms): 596 s on 16 vCPUs (AMD EPYC)."]}